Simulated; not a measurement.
{"formula": "Sc2Ir12P7", "space_group": "P-6", "property": "optical response and colour of a metal", "method": {"name": "r²SCAN", "program": "dft", "known_error": "In our tests on 21 metals, its reflectance near 633 nm missed the measured one by 4 percentage points in the median, but by 19 to 28 in copper, TiN and AuAl₂, and in an earlier test by 38 in VN."}, "notes": ["The spectrum is that of independent particles, without local fields or spin–orbit coupling. The free electrons' damping isn't calculated, but taken as 0.1 eV. The transitions between bands are smeared by 0.1 eV, and their lifetimes, which would smooth peaks and dips, are left out.", "A reflectance is a flat surface's at normal incidence, and the colour is that of its mirror reflection in daylight. They and ε are means over polarisations. The film is free-standing and has that mean ε, and the sunlight is AM1.5G. The sphere is far smaller than the wavelength, and a value for a range is a mean over photon energy.", "The lowest plasmon is taken as the first energy at which ε₁ rises through zero with an ε₂ under 2, or under 5 if that zero is sharp. The strongest peak of energy loss can lie far higher. Over 8 eV ε₁ often grazes zero, so the plasmon can be many eV wide, and another zero could have counted. Its energy hasn't been tested against measurement."], "values": {"unscreened_plasma_energy_of_free_electrons_eV": 2.11, "least_unscreened_plasma_energy_over_polarisations_eV": 1.73, "polarisation_of_plasmon_and_onset": "along c", "lowest_plasmon_eV": 23.05, "interband_onset_eV": null, "reflectance_percent": {"450 nm": 48, "550 nm": 46, "633 nm": 45, "650 nm": 45}, "permittivity_at_633_nm": {"ε1": 13, "ε2": 17}, "interband_ε2": {"0.5 eV": 51, "0.75 eV": 28, "1 eV": 18, "1.25 eV": 17, "1.5 eV": 16, "2 eV": 17, "3 eV": 18, "5 eV": 12}, "colour_CIELAB": {"L*": 74, "a*": 0, "b*": -2, "C*": 2}, "sunlight_absorbed_by_an_opaque_piece_percent": 51, "daylight_through_a_10_nm_film_percent": 24, "width_of_hyperbolic_range_eV": 0.0, "absorption_of_a_small_sphere_in_water_um2_per_um3": {"400 to 700 nm": 9.6, "700 to 1350 nm": 5.2}, "mean_interband_ε2_from_800_to_2500_nm": 23}, "structure": {"cell": {"a": 9.614, "c": 3.818}, "sites": [["Sc", "1a", 0, 0, 0], ["Sc", "1d", "1/3", "2/3", 0.5], ["Ir", "3j", 0.1292, 0.4063, 0], ["Ir", "3j", 0.4, 0.2269, 0], ["Ir", "3k", 0.0487, 0.7956, 0.5], ["Ir", "3k", 0.5066, 0.0568, 0.5], ["P", "1e", "2/3", "1/3", 0], ["P", "3j", 0.0784, 0.6134, 0], ["P", "3k", 0.2584, 0.0487, 0.5]], "relaxed_in": "r²SCAN", "starting_structure": "a guess, made by putting other elements into another crystal's structure, and relaxing or resizing it with learned potentials"}, "ground_state": {"method": "r²SCAN", "program": "dft", "energy_above_hull_meV_per_atom": 60, "magnetic_order": "none"}, "notes_on_the_results": {"notes": ["The free electrons' plasma energy is 2.11 eV (1.7 across c and 2.7 along c). The plasmon is given for light polarised along c, where the crystal conducts best. That polarisation's ε₁ first rises through zero at 1.28 eV, but with an ε₂ of 18 that is too damped to count as a plasmon. The lowest zero that is sharp, or has little loss, is the plasmon at 23.05 eV.", "Up to 8 eV, the mean ε₂ of the transitions between bands has a local peak of 20 at 2.6 eV. For light polarised along c, the ε₂ of the transitions between bands is already over 1 at 0.3 eV, the lowest energy that is looked at, so no onset is given. A clear window, in which it stays under 1 just above the plasmon, is looked for only where the plasmon lies under 5 eV.", "At 633 nm, depending on the polarisation, it reflects 48% across c and 41% along c, a contrast of 7 points.", "The absorption of a small sphere of it in water has no strong, clear peak between 0.5 and 5 eV, but rises to 38 μm² per μm³ by 5 eV. The sphere's plasmon needs ε₁ near −3.5 and a small ε₂.", "From 6.43 eV to 7.31 eV, ε₁ is negative for one polarisation and positive for another, and that is the widest of several such stretches. But to count as hyperbolic it has to be larger in size than ε₂ in both, and no such range is 0.05 eV wide. Within that stretch it comes nearest at 6.64 eV, where ε is −0.59 + 8.7i across c and 1.2 + 7.7i along c."]}, "run_times": {"this_property": ["r²SCAN single point with independent-particle optics (21 atoms, 300 k-points, 296 bands, k·p interpolation between the k-points): 55 s on 16 vCPUs (AMD EPYC)."]}}